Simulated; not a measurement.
{"formula": "Sm3Au3Sb4", "space_group": "I-43d", "property": "band gap under pressure", "method": {"name": "r²SCAN+rVV10, from cells of slightly less and more volume with the shape and atoms relaxed, at 0 K", "program": "our DFT code", "known_error": "In our tests of r²SCAN on nine mostly stiff crystals without moments, the gap's dE/d ln V was on average 1.0 eV from the measured one and its dE/dP 7 meV per GPa, though a soft crystal's error per GPa can be many times that; none of those tests used our PAW files with 4f in the core."}, "notes": ["With 4f held in the core, the band edges are those of the other electrons, and the real crystal may have a 4f level between them.", "The slopes leave out spin–orbit coupling, which can change them.", "The remaining notes are on the crystal's structure and ground state.", "Sm is calculated as trivalent, with its 4f electrons held in the core, so their moment and levels are left out. Its PAW file is pslibrary's, regenerated with an added f projector that was set by agreement with VASP.", "Sm's empty 4f level may really lie below the conduction band, and narrow the gap.", "Without spin–orbit coupling, a narrow gap in r²SCAN+rVV10 of a compound of Sb, Te, Hg or Tl can be too wide as well as too narrow.", "The ground state's values with spin–orbit coupling are our DFT code's without it, plus the changes that VASP finds in r²SCAN, since our DFT code can't add it with our PAW files that hold 4f electrons in the core."], "caution": "Some of these results are doubtful; see the notes after them.", "structure": {"cell": {"a": 9.947}, "sites": [["Sm", "12a", 0.375, 0, 0.25], ["Au", "12b", 0.875, 0, 0.25], ["Sb", "16c", 0.0866, 0.0866, 0.0866]], "relaxed_in": "r²SCAN+rVV10", "starting_structure": "a calculated one from the Materials Project"}, "values": {"gap_slope_with_pressure_meV_per_GPa": -1.3, "gap_slope_with_log_volume_eV": 0.11, "least_direct_gap_slope_with_log_volume_eV": -1.42, "hydrostatic_bulk_modulus_GPa": 89.5}, "ground_state": {"method": "r²SCAN+rVV10", "program": "our DFT code", "energy_above_hull_meV_per_atom": 0, "band_gap_eV": 0.74, "band_gap_with_spin_orbit_eV": 0.64, "magnetic_order_without_4f_moments": "none"}, "notes_on_the_results": {"notes": ["With 2% less and more volume (steps of 0.02 in ln V), and the shape and atoms relaxed, the pressure changes by +1.87 and −1.71 GPa, which is a bulk modulus of 89.5 GPa.", "The r²SCAN+rVV10 gap changes by −3 meV when squeezed and by +1 meV when stretched, so dE/d ln V is 0.11 eV and dE/dP is −1.3 meV per GPa. The two sides differ, so that slope is rough.", "The least direct gap changes by +29 meV when squeezed and by −28 meV when stretched, so its dE/d ln V is −1.42 eV and its dE/dP is 15.8 meV per GPa.", "A slope of under 1 eV in the volume is within the method's error, so even its sign is unsure."]}, "run_times": {"this_property": ["Our DFT code, r²SCAN+rVV10 relaxation in a fixed cell, 3 runs (20 atoms, 5×5×5 k-mesh): from 17 s (1 step) to 36 s (3 steps) on 16 vCPUs (AMD EPYC), summing to 83 s.", "Our DFT code, r²SCAN+rVV10 single point with band energies, 3 runs (20 atoms, 4×4×4 k-mesh): from 12 s to 15 s (both of those: bands at 9 k-points) on 16 vCPUs (AMD EPYC), summing to 40 s.", "Together these used 33 vCPU-minutes."]}}